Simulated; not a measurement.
{"formula": "Fr2PuO4", "space_group": "I4/mmm", "property": "band gap", "method": {"name": "HSE06, without phonons or spin–orbit coupling", "program": "dft", "known_error": "We have no test on such magnets, and in our tests on four magnetic dioxides of actinides HSE06 missed the measured gap by 0.3 eV on average."}, "notes": ["Whether the gap is direct is judged in the zone of the magnetic cell, which is twice as large as the crystal's primitive cell and folds its bands.", "HSE06 with spin–orbit coupling isn't set up here for magnets.", "Spin–orbit coupling, which is left out, splits a partly filled f shell, and may change this gap markedly.", "The remaining notes are on the crystal's structure and ground state.", "Nearly all the compounds of Fr from which the hull is built are copies of like elements' compounds, so a missing competing phase is likelier than usual.", "A partly filled 5f shell has several states in r²SCAN, and a calculation can end in one that is up to 0.1 eV per atom above the lowest, with another gap and another ranking of the magnetic orders.", "r²SCAN puts the filled 5f levels of plutonium too high and the empty ones too low, so the real gap may be much wider than r²SCAN's, as it was by 1.5 to 2 eV in our tests of three dioxides.", "r²SCAN can choose the wrong magnetic order, or give one to a crystal that really has none."], "caution": "The crystal's structure or ground state is in some doubt; see the notes after the results.", "values": {"band_gap_eV": 2.27, "gap_type": "indirect", "least_direct_gap_eV": 2.49, "band_gap_with_spin_orbit_eV": null}, "structure": {"cell": {"a": 4.421, "c": 15.398}, "sites": [["Fr", "4e", 0, 0, 0.3483], ["Pu", "2a", 0, 0, 0], ["O", "4c", 0, 0.5, 0], ["O", "4e", 0, 0, 0.1213]], "relaxed_in": "r²SCAN", "starting_structure": "a guess, made by putting other elements into another crystal's structure, with its cell estimated from like compounds, by learned potentials and a fit to DFT's volumes"}, "ground_state": {"method": "r²SCAN", "program": "dft", "energy_above_hull_meV_per_atom": 0, "band_gap_eV": 0.54, "band_gap_with_spin_orbit_eV": 0.38, "magnetic_order": "antiferromagnetic"}, "notes_on_the_results": {"notes": ["The remaining notes are on the crystal's structure and ground state.", "The ground state's moments on plutonium are the spins alone, without the orbital moments that spin–orbit coupling brings. The real moments on plutonium, and their order, may be quite different, or they may vanish.", "In its magnetic order, a distortion strains the crystal by up to 0.4% and shifts atoms by up to 0.03 Å, which is averaged out in the structure that is given.", "A run with spin–orbit coupling can settle in several states, so it was started both afresh and from the saved density of a run without the coupling. The start from the density gives the values with the coupling, since it ended 79 meV per Pu atom below the fresh start, which had no gap, or one under 0.05 eV. A further start, from very small moments on Pu, ended no lower. These starts can't rule out a still lower state. Each run that read the density was on the DFT code, and its time includes a repeat of the run that saved it."]}, "run_times": {"this_property": ["HSE06 single point with band energies, 2 runs (14 atoms, 25 k-points, bands at 6 k-points, spin-polarised): 16 min each on 32 vCPUs (Intel Xeon).", "PBEsol+U single point, 2 runs (14 atoms, 12 k-points, spin-polarised): 23 to 28 s each on 4 vCPUs (Intel Xeon).", "PBEsol+U search for the lowest filling of the orbitals (14 atoms, 12 k-points, spin-polarised, light settings): 2.1 min on 4 vCPUs (Intel Xeon).", "Together these used 18 vCPU-hours."]}}